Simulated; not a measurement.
{"material": "amorphous Si₀.₆Sc₀.₄O₁.₈ on 4H-SiC", "family": "amorphous insulators on GaN and silicon carbide", "design": {"channel": "4H-SiC", "host": "Si", "guest": "Sc", "share": 0.4, "nitrogen": 0}, "what": "one cell of amorphous Si₀.₆Sc₀.₄O₁.₈", "formula": "Sc16O72Si24", "method": "Quenched from the melt with the learned potential PET-MAD, which also gave the vibrations, and relaxed with its cell in r²SCAN (our DFT code). The gap with vibrations is from one snapshot, so its difference from the gap at rest is noisy. A gap is at Γ. It passes over one filled level for every 20 anions, and up to as many empty ones that are spread over fewer than ten atoms. The optical permittivity is from r²SCAN in VASP.", "check_against_measurements": {"summary": "Barriers for holes were compared with 18 photoemission values from three groups, mostly of simple oxides on GaN. A change of insulator within one group's values was 0.63 eV off, against 1.03 eV for predicting no change, but among the metal oxides alone it was hardly better than predicting no change. Barriers for electrons failed the same check (1.6 eV off, no better than no change), and oxynitrides, the interface's own dipole and the other properties are unchecked.", "properties": {"barrier for holes": {"bar": "missed, with an error in a change of 0.63 eV, where 0.5 was allowed and predicting no change gives 1.03", "least_change_taken_as_resolved": "0.65 eV"}}, "failed": {"barrier for electrons": "an error in a change of 1.63 eV, against a bar of 0.50 and 1.60 for predicting no change"}}, "caveats": ["The hybrid's gaps of these glasses can miss those of real films by about 2 eV either way. Silica's is 9.9 eV against a measured 8.9 (Afanas'ev and Stesmans, 2000), and MgO's barriers on GaN are 2.3 eV for holes and 0.1 for electrons, against a measured 1.2 and 2.8 (Supardan and colleagues, 2019)."], "caution": "Some of these results are doubtful; see the notes after them.", "quench_ps": 13.8, "partly_crystallised": false, "density_g_cm3": 2.71, "optical_permittivity_zz": 2.664, "gap_ev": {"r2scan": 4.817, "hse06": 6.01, "dielectric_dependent_pbe0": 8.142, "dielectric_dependent_pbe0_with_vibrations": 7.738}, "cations": {"Sc": {"anions_around": 5.625, "median_bond_angstrom": 2.116}, "Si": {"anions_around": 4.0, "median_bond_angstrom": 1.627}}, "largest_force_left_ev_angstrom": 0.08, "structure_from_learned_potential": {"lattice_angstrom": [[11.757, 0.0, 0.0], [0.0, 11.757, 0.0], [0.0, 0.0, 11.757]], "sites_fractional": [["O", 0.3128, 0.8159, 0.263], ["Sc", 0.3295, 0.0787, 0.7851], ["Sc", 0.7573, 0.214, 0.8812], ["Sc", 0.8846, 0.4144, 0.4035], ["Si", 0.6307, 0.0911, 0.4175], ["O", 0.5926, 0.199, 0.9263], ["O", 0.8689, 0.2228, 0.458], ["O", 0.77, 0.3717, 0.8198], ["Si", 0.9616, 0.8105, 0.0814], ["O", 0.6586, 0.1493, 0.5404], ["O", 0.099, 0.6212, 0.6214], ["Si", 0.1513, 0.345, 0.4717], ["Sc", 0.9573, 0.2133, 0.1081], ["O", 0.1635, 0.0455, 0.8451], ["O", 0.3876, 0.7597, 0.7911], ["O", 0.9155, 0.5449, 0.2675], ["O", 0.488, 0.9556, 0.8296], ["O", 0.5, 0.9549, 0.1404], ["O", 0.5431, 0.7214, 0.1468], ["Sc", 0.0633, 0.5527, 0.9104], ["Si", 0.3113, 0.0002, 0.5071], ["Si", 0.8396, 0.8567, 0.5846], ["Sc", 0.8184, 0.4219, 0.1189], ["Sc", 0.5521, 0.0337, 0.9668], ["O", 0.9814, 0.0384, 0.4282], ["O", 0.2615, 0.0733, 0.1385], ["Si", 0.0555, 0.1268, 0.8722], ["O", 0.0079, 0.7158, 0.9925], ["O", 0.0844, 0.8687, 0.1164], ["Sc", 0.0804, 0.4908, 0.2254], ["O", 0.3277, 0.6342, 0.1317], ["Si", 0.7367, 0.7268, 0.7856], ["O", 0.9711, 0.8283, 0.5747], ["O", 0.2085, 0.4399, 0.887], ["O", 0.7683, 0.5958, 0.8022], ["O", 0.2576, 0.431, 0.2219], ["Si", 0.6912, 0.7912, 0.3771], ["O", 0.9236, 0.139, 0.2458], ["Si", 0.2584, 0.7736, 0.8392], ["O", 0.9001, 0.4957, 0.9578], ["Si", 0.3388, 0.4595, 0.3323], ["O", 0.1861, 0.8293, 0.7381], ["Si", 0.7737, 0.9117, 0.957], ["Si", 0.844, 0.484, 0.8319], ["O", 0.9274, 0.1027, 0.8211], ["O", 0.8169, 0.2081, 0.6704], ["O", 0.8296, 0.9835, 0.6452], ["O", 0.5361, 0.8561, 0.6391], ["Si", 0.5053, 0.8661, 0.5075], ["Si", 0.8237, 0.6417, 0.2308], ["O", 0.6706, 0.8638, 0.261], ["O", 0.9157, 0.5041, 0.5402], ["O", 0.0239, 0.106, 0.6329], ["O", 0.8057, 0.8115, 0.8696], ["O", 0.3764, 0.0888, 0.9579], ["Si", 0.7573, 0.245, 0.5464], ["O", 0.1431, 0.2045, 0.4755], ["O", 0.5679, 0.7656, 0.4368], ["O", 0.7694, 0.7647, 0.6586], ["O", 0.0446, 0.1023, 0.0078], ["O", 0.0845, 0.2596, 0.8528], ["O", 0.7838, 0.3616, 0.2796], ["O", 0.4746, 0.448, 0.3003], ["O", 0.2517, 0.2718, 0.0113], ["O", 0.9696, 0.4943, 0.7572], ["O", 0.146, 0.6655, 0.2438], ["O", 0.1277, 0.5405, 0.0651], ["Sc", 0.5458, 0.5542, 0.1471], ["Si", 0.8978, 0.0945, 0.6843], ["Si", 0.215, 0.3055, 0.8743], ["O", 0.3526, 0.0594, 0.6219], ["O", 0.7556, 0.0555, 0.3673], ["O", 0.3332, 0.0567, 0.3857], ["O", 0.6599, 0.8789, 0.0316], ["O", 0.728, 0.0305, 0.9069], ["O", 0.7736, 0.8577, 0.4639], ["Sc", 0.6221, 0.3438, 0.3189], ["Si", 0.5901, 0.8475, 0.1496], ["Si", 0.0818, 0.0855, 0.5091], ["Si", 0.023, 0.507, 0.6227], ["O", 0.1714, 0.978, 0.5192], ["O", 0.2567, 0.849, 0.9587], ["O", 0.4565, 0.4709, 0.0234], ["O", 0.3034, 0.2433, 0.7927], ["O", 0.8854, 0.9171, 0.036], ["O", 0.2814, 0.3856, 0.4366], ["O", 0.6043, 0.7504, 0.816], ["O", 0.7373, 0.5828, 0.1406], ["O", 0.3265, 0.5977, 0.36], ["O", 0.6309, 0.3936, 0.1409], ["Sc", 0.535, 0.3201, 0.0314], ["Sc", 0.1242, 0.7821, 0.5938], ["Sc", 0.1746, 0.715, 0.0635], ["Si", 0.8801, 0.1119, 0.3685], ["O", 0.062, 0.3926, 0.3765], ["O", 0.2059, 0.6579, 0.8912], ["O", 0.8893, 0.7539, 0.1843], ["O", 0.4372, 0.2231, 0.1266], ["O", 0.3665, 0.8694, 0.5002], ["O", 0.5772, 0.185, 0.3353], ["Sc", 0.3613, 0.9733, 0.2473], ["Sc", 0.1708, 0.9805, 0.0212], ["O", 0.1086, 0.3976, 0.5936], ["O", 0.9891, 0.3699, 0.1439], ["Sc", 0.2876, 0.4749, 0.0531], ["Si", 0.2831, 0.6814, 0.2584], ["Si", 0.5028, 0.8312, 0.7701], ["Si", 0.3321, 0.168, 0.0625], ["O", 0.7149, 0.3638, 0.4962], ["O", 0.8162, 0.2603, 0.0294], ["O", 0.7496, 0.6716, 0.3439], ["O", 0.5511, 0.9813, 0.4438]]}, "structure_after_r2scan": {"lattice_angstrom": [[11.467, -0.461, 0.211], [-0.461, 11.417, 0.029], [0.211, 0.029, 11.934]], "sites_fractional": [["O", 0.3308, 0.8377, 0.2544], ["Sc", 0.3323, 0.0629, 0.7812], ["Sc", 0.7612, 0.1964, 0.8833], ["Sc", 0.8664, 0.4246, 0.4083], ["Si", 0.6156, 0.0834, 0.4236], ["O", 0.5882, 0.1879, 0.9031], ["O", 0.8639, 0.2267, 0.462], ["O", 0.7328, 0.3724, 0.8435], ["Si", 0.9568, 0.8326, 0.1163], ["O", 0.6366, 0.1757, 0.5266], ["O", 0.1135, 0.6282, 0.6366], ["Si", 0.1445, 0.3562, 0.4595], ["Sc", 0.9467, 0.1985, 0.1137], ["O", 0.1602, 0.0489, 0.8414], ["O", 0.3741, 0.7281, 0.8211], ["O", 0.913, 0.5472, 0.2631], ["O", 0.4747, 0.9436, 0.8298], ["O", 0.5203, 0.951, 0.1284], ["O", 0.5271, 0.7082, 0.1727], ["Sc", 0.0803, 0.5048, 0.8884], ["Si", 0.3117, 0.0003, 0.5117], ["Si", 0.8413, 0.8427, 0.5878], ["Sc", 0.8265, 0.4254, 0.12], ["Sc", 0.5395, 0.0298, 0.9654], ["O", 0.9726, 0.0366, 0.4403], ["O", 0.2786, 0.0967, 0.1522], ["Si", 0.0623, 0.1358, 0.8744], ["O", 0.9734, 0.7191, 0.0413], ["O", 0.0901, 0.8893, 0.131], ["Sc", 0.084, 0.4895, 0.2187], ["O", 0.3189, 0.6638, 0.0969], ["Si", 0.7375, 0.7295, 0.8], ["O", 0.9765, 0.8228, 0.5773], ["O", 0.2522, 0.4514, 0.8699], ["O", 0.7617, 0.5971, 0.8311], ["O", 0.2617, 0.4365, 0.2015], ["Si", 0.6769, 0.7764, 0.3878], ["O", 0.9167, 0.1301, 0.2569], ["Si", 0.2438, 0.775, 0.8381], ["O", 0.9078, 0.4765, 0.9479], ["Si", 0.3447, 0.468, 0.3079], ["O", 0.2176, 0.8525, 0.7308], ["Si", 0.7777, 0.9027, 0.9764], ["Si", 0.8335, 0.4816, 0.8353], ["O", 0.9288, 0.1091, 0.8247], ["O", 0.8048, 0.1937, 0.678], ["O", 0.8299, 0.9719, 0.6506], ["O", 0.5068, 0.8195, 0.649], ["Si", 0.482, 0.8429, 0.5207], ["Si", 0.8247, 0.6491, 0.2415], ["O", 0.6565, 0.8605, 0.2799], ["O", 0.9361, 0.5419, 0.5144], ["O", 0.0253, 0.1199, 0.635], ["O", 0.8169, 0.8241, 0.8715], ["O", 0.3637, 0.0821, 0.963], ["Si", 0.7569, 0.25, 0.5583], ["O", 0.145, 0.2126, 0.466], ["O", 0.5474, 0.7467, 0.4485], ["O", 0.7684, 0.7479, 0.6694], ["O", 0.0573, 0.1177, 0.0092], ["O", 0.108, 0.2739, 0.8515], ["O", 0.7484, 0.358, 0.2818], ["O", 0.479, 0.4358, 0.2724], ["O", 0.2819, 0.2867, 0.0035], ["O", 0.948, 0.4845, 0.7401], ["O", 0.1523, 0.6679, 0.2319], ["O", 0.1263, 0.527, 0.0459], ["Sc", 0.5717, 0.5512, 0.1414], ["Si", 0.8971, 0.0914, 0.6897], ["Si", 0.2507, 0.3109, 0.8676], ["O", 0.3627, 0.0599, 0.6211], ["O", 0.7448, 0.0456, 0.3905], ["O", 0.3375, 0.0597, 0.3932], ["O", 0.6824, 0.8269, 0.0543], ["O", 0.7178, 0.0175, 0.9339], ["O", 0.7692, 0.8374, 0.4735], ["Sc", 0.5903, 0.2991, 0.241], ["Si", 0.5919, 0.8363, 0.1612], ["Si", 0.0802, 0.0909, 0.5116], ["Si", 0.0204, 0.5187, 0.6125], ["O", 0.1665, 0.9854, 0.5271], ["O", 0.2385, 0.8515, 0.9542], ["O", 0.478, 0.4875, 0.0093], ["O", 0.3335, 0.2398, 0.7903], ["O", 0.8885, 0.9348, 0.0543], ["O", 0.2788, 0.4047, 0.4189], ["O", 0.602, 0.7523, 0.8299], ["O", 0.7509, 0.5939, 0.1377], ["O", 0.3476, 0.6106, 0.3209], ["O", 0.6504, 0.3914, 0.0945], ["Sc", 0.5709, 0.3535, 0.9584], ["Sc", 0.1379, 0.7928, 0.5945], ["Sc", 0.1443, 0.7121, 0.0545], ["Si", 0.8742, 0.1084, 0.3814], ["O", 0.0531, 0.395, 0.3685], ["O", 0.149, 0.6681, 0.8734], ["O", 0.8852, 0.7828, 0.2295], ["O", 0.4775, 0.2321, 0.1015], ["O", 0.3395, 0.8562, 0.5108], ["O", 0.5556, 0.1353, 0.3152], ["Sc", 0.3913, 0.0038, 0.2507], ["Sc", 0.1845, 0.9959, 0.0263], ["O", 0.0989, 0.4052, 0.5811], ["O", 0.9824, 0.3617, 0.1476], ["Sc", 0.3046, 0.4974, 0.0381], ["Si", 0.2958, 0.7006, 0.2305], ["Si", 0.49, 0.8112, 0.7829], ["Si", 0.3525, 0.1827, 0.0607], ["O", 0.7551, 0.3861, 0.5473], ["O", 0.8153, 0.2439, 0.0284], ["O", 0.7283, 0.6543, 0.3461], ["O", 0.5382, 0.9693, 0.4737]]}, "notes_on_the_results": {"known_limit": "Against 12 measured cases on GaN and SiC, ten of this method's conduction edges were within about 0.8 eV, as often high as low. MgO's was about 3 eV too low, and that of an oxide of Al and Ti 1.5 eV too high. So a change in the barrier for electrons between insulators was no better than predicting none. "}, "run_times": ["r²SCAN and HSE06 on the channel's crystal in our DFT code (8 atoms): 8 s on 16 vCPUs (Intel Xeon).", "melt, quench and vibrations of the glass with PET-MAD, 6 runs (112 atoms): 978 to 3,005 s each on 4 vCPUs (AMD EPYC, Intel Xeon).", "r²SCAN relaxation of the glass in our DFT code, 6 runs (112 atoms): 117 to 459 s each on 16 vCPUs (AMD EPYC).", "levels of the glass in our DFT code, once with HSE06 and twice with dielectric-dependent PBE0, 6 runs (112 atoms): 226 to 379 s each on 16 vCPUs (AMD EPYC, Intel Xeon).", "melt and quench of the insulator on the channel with PET-MAD, 10 runs (278 atoms): 694 to 3,382 s each on 16 vCPUs (AMD EPYC, Intel Xeon).", "r²SCAN relaxation of the stack in our DFT code, 10 runs (374 atoms): 132 to 309 s each on 16 vCPUs (AMD EPYC, Intel Xeon)."]}